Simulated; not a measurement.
{"formula": "LaInO3", "space_group": "Pnma", "property": "relaxed structure and ground state", "method": {"name": "AM05", "program": "VASP 6.6.1", "in_general": "The crystal is relaxed with density functional theory in VASP, a plane-wave PAW code, using AM05, a GGA functional, with spin. DFT starts from a learned potential's guess (PET-MAD or PET-OMat) where that lies near the starting structure, and from the starting structure too where the guess goes far. A few collinear magnetic orders are tried wherever a moment survives, and the relaxation keeps the starting symmetry unless such an order lowers it. All this is at 0 K, for perfectly ordered crystals, without zero-point energy, spin–orbit coupling, a Hubbard U or long-range dispersion forces. VASP gives the energies, forces and stresses, and our own optimiser moves the atoms and the cell, with the stress corrected for the finite cutoff."}, "structure": {"cell": {"a": 5.944, "b": 8.23, "c": 5.703}, "sites": [["La", "4c", 0.0563, 0.25, 0.4823], ["In", "4a", 0, 0, 0], ["O", "4c", 0.4515, 0.25, 0.6181], ["O", "8d", 0.1979, 0.5627, 0.6954]], "relaxed_in": "AM05", "starting_structure": "a measured one from the Crystallography Open Database", "before_relaxation": {"space_group": "Pnma", "cell": {"a": 5.94, "b": 8.216, "c": 5.723}, "sites": [["La", "4c", 0.0551, 0.25, 0.4831], ["In", "4a", 0, 0, 0], ["O", "4c", 0.471, 0.25, 0.615], ["O", "8d", 0.209, 0.5623, 0.692]]}}, "values": {"volume_Å3_per_atom": 13.95, "density_g_per_cm3": 7.18, "band_gap_eV": 2.92, "least_direct_gap_eV": 2.92, "magnetic_order": "none"}, "measured": ["Measured at 295 K: a = 5.940 Å, b = 8.216 Å and c = 5.723 Å (Park et al., Acta Crystallographica C, 2003; COD 2013696). The relaxed volume is 0.1% smaller. In the measured cell, the relaxed fractional coordinates put every atom within 0.12 Å of its measured place."], "notes_on_the_results": {"notes": ["Relaxed LaInO₃: space group Pnma, 20 atoms in the primitive cell, 13.95 Å³ per atom, 7.18 g/cm³", "Neighbours: La has 8 O at 2.36 to 2.97 Å [1 more O at 3.48 Å]. In has 6 O (2 at 2.16 and 4 at 2.18 Å) [InO₆ octahedron]. O1 has 2 In at 2.18 Å and 2 La at 2.36 and 2.47 Å. O2 has 2 In at 2.16 and 2.18 Å and 3 La (1 at 2.38, 1 at 2.68 and 1 at 2.97 Å). The shortest La–In distance is 3.35 Å and La–La 3.98 Å.", "Elemental O couldn't be calculated in AM05, so there is no formation energy.", "Magnetism: no moments survive from a start with parallel spins.", "Band gap (AM05): 2.92 eV, direct, at Γ."]}, "run_times": {"this_calculation": ["VASP, AM05 single point, 2 runs (20 atoms): 79 s (24 k-points, spin-polarised, light settings) and 4.1 min (72 k-points) on 32 vCPUs.", "The learned potential PET-OMat, finite-difference Hessian to precondition DFT's relaxation (20 atoms): 11 s on 4 vCPUs (AMD EPYC).", "VASP, AM05 relaxation (20 atoms, 24 k-points, 3 steps): 2.6 min on 32 vCPUs (Intel Xeon).", "VASP, AM05 single point with band energies (20 atoms, 36 k-points, bands at 76 k-points): 15 min on 32 vCPUs (AMD EPYC).", "Together these used 12 vCPU-hours."]}}